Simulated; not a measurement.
{"about": "The threshold displacement energy is the least kinetic energy that one atom of a crystal has to be given for a defect to be left behind. It decides which ions and electrons damage the crystal in plasma etching, ion implantation and electron microscopy, and it depends strongly on the direction of the kick.", "case": "B, bonded to 4 N, in BN (zinc blende structure), kicked in one direction (random direction 1, along [−1 1 0.2], 43° from pointing at a bonded neighbour)", "series": ["Displacing B, bonded to 4 N, in BN (zinc blende structure), as the kick's direction (indexed in cubic axes) changes", "Displacing an atom A, bonded to 4 X, in crystals AX of the zinc blende structure, with the kick's direction fixed (random direction 1, along [−1 1 0.2], 43° from pointing at a bonded neighbour), as the crystal changes"], "method": "Born–Oppenheimer molecular dynamics in r²SCAN, in VASP (plane waves to 400 eV, the PAW files B_GW, N_GW_new, the Γ point alone, no spin, and Gaussian smearing of 0.1 eV), in a cell of 184 atoms at the lattice constants of r²SCAN. One atom of the relaxed crystal is given the kick, and our own velocity Verlet integrator moves the atoms on VASP's forces. Friction on the half of the atoms that lie farthest from the kick stands in for the rest of the crystal. A trajectory ends once every atom is back on a site of its own element, though not necessarily its first one, or once the damage has stopped changing. What is left is then relaxed, and counts as damage if an atom is still out of place and the cell lies over 0.5 eV above the perfect one. The kick is raised in strides of 20%, or more while no atom gets far, and the first stride that leaves damage is halved. Where an atom first went over 1.8 bonds and came back, at under two thirds of the threshold, the kicks 9.5% on either side are tried too.", "limits": "The nuclei are classical and start at rest, with no thermal or zero-point motion, which would blur the threshold. The electrons stay in their lowest state without spin, so excited states and doping play no part. The cell as a whole is neutral, though a vacancy and an interstitial in it can take opposite charges. Damage counts as lasting if it's still there at the end, however small the barrier to its healing, so much of it may not survive at room temperature. A stronger kick doesn't always leave more damage, and a narrow window of damage can be missed between the kicks that were tried, or below them.", "tests_of_the_method": "The cell's size, the friction and the rules for ending a trajectory were tested without DFT, on 180 thresholds in eight classical models of Si, diamond, SiC, GaN, CdTe, quartz and MgO, against longer runs in cells of about 4,000 atoms with no friction, and with the damage relaxed in both. Of the thresholds for any damage, 60% were the same and 86% within 20%, but 8% differed by over a factor of 1.5, and those for a vacancy and an interstitial did about as well. In the same models a search in steps of 9.5% found a lower window of damage in a tenth of the cases, a median 30% lower. The PAW files' errors at short range are from two free atoms' energy in r²SCAN, in VASP at 400 eV, less that with all electrons, in PySCF. Of 24 relaxed vacancy–interstitial pairs that were drawn at random (in Al2O3, AlN, GaAs, Ge, MgO, Si3N4, SiC, SiGe, SiO2), and run for 0.5 ps at about 250 K, 24 lasted. ", "lab_check": "In tetrahedral semiconductors this method passed its check against measurements. It sets r²SCAN's least threshold for a vacancy and an interstitial, over 10 to 16 directions, against one study's least threshold for each atom, as measured by irradiation with electrons: Si in Si, 10.4 against 12.9 eV (−19%, Loferski and Rappaport, Phys. Rev. 111, 432 (1958)); Ge in Ge, 9.52 against 14.5 eV (−34%, Loferski and Rappaport, Phys. Rev. 111, 432 (1958)); C in diamond, 31.1 against 35 eV (−11%, Phys. Rev. B 14, 3690 (1976)); C in SiC (3C), 18 against 21 eV (−14%, Limoge, C. R. Physique 9, 370 (2008)); As in GaAs, 10.4 against 10 eV (+4%, Barry et al., IEEE Trans. Nucl. Sci. 37, 1726 (1990)); P in InP, 10.4 against 8 eV (+30%, Massarani and Bourgoin, Phys. Rev. B 34, 2470 (1986)); Ga in GaN, 23.7 against 19 eV (+25%, IEEE Trans. Nucl. Sci. (2002)). The median error is 19%, against a pass mark of 25%. Of the 13 pairs whose measured values differ by a factor of 1.5 or more, 11 are in the right order, against a mark of 80%, and the error in their log ratios is 32% of those ratios' size, against a mark of 50%. Our rule for an empty site was changed after InP's first results had been seen. That is 7 of the 14 atoms that were planned, and the rest were left out for their cost and their little use in chips. Indium in InP wasn't among them, as its two measurements disagree (3 to 4 eV, and 6.7), but our 10.4 eV is at least 55% over both, and with 6.7 the pairs' order would just miss its mark. Our damage may be among any element and has to last only a picosecond or less, whereas a measurement is put down to one element, and sees only defects that last far longer.", "crystal_in_r²SCAN": {"name": "BN (zinc blende structure)", "axes_in_which_directions_are_indexed_Å": {"a": [3.609, 0.0, 0.0], "b": [0.0, 3.609, 0.0], "c": [0.0, 0.0, 3.609]}, "volume_per_atom_Å³": 5.88, "masses_Da": {"B": 10.81, "N": 14.01}, "shortest_distance_between_the_supercell's_images_Å": 11.1, "the_struck_atom's_bonds_Å": {"N": [1.56, 1.56, 1.56, 1.56]}, "the_struck_atom's_Bader_charge": 2.19, "mean_Bader_charges": {"B": 2.19, "N": -2.19}}, "direction": {"name": "random direction 1, along [−1 1 0.2], 43° from pointing at a bonded neighbour", "unit_vector": [-0.699, 0.702, 0.137], "atoms_near_its_line": [{"element": "N", "ahead_Å": 0.12, "aside_Å": 1.56}, {"element": "N", "ahead_Å": 0.13, "aside_Å": 1.56}, {"element": "N", "ahead_Å": 1.14, "aside_Å": 1.07}, {"element": "B", "ahead_Å": 2.53, "aside_Å": 0.35}, {"element": "N", "ahead_Å": 2.65, "aside_Å": 1.38}, {"element": "N", "ahead_Å": 2.65, "aside_Å": 1.39}, {"element": "N", "ahead_Å": 3.67, "aside_Å": 1.42}]}, "threshold_displacement_energy_in_r²SCAN": {"for_any_lasting_damage": {"eV": 112.0, "between_eV": [106.0, 117.0]}, "for_a_vacancy_and_an_interstitial": {"eV": 112.0, "between_eV": [106.0, 117.0]}, "about": "Each is the middle of the two kicks that it lies between. The second needs an empty site: one that is left over when as many sites as possible are each given an atom of their own, within 0.8 of their shortest bond, or 0.65 for an atom of another element that has a nearer site. The second is usually sought up to three times the first, or 153 eV. The first also counts switched bonds and swapped atoms, if they cost over 0.5 eV. Either counts damage among any of the crystal's elements, and not only the struck one."}, "kicks_tried_in_r²SCAN": [{"kick_eV": 11.9, "outcome": "no damage: the crystal healed", "farthest_move_of_the_struck_atom_Å": 1.24, "most_kinetic_energy_of_another_atom_eV": 1.6, "fs": 49, "steps": 37, "drift_in_energy_as_percent_of_the_kick": -0.2}, {"kick_eV": 14.3, "outcome": "no damage: the crystal healed", "farthest_move_of_the_struck_atom_Å": 1.43, "most_kinetic_energy_of_another_atom_eV": 1.8, "fs": 52, "steps": 41, "drift_in_energy_as_percent_of_the_kick": -0.1}, {"kick_eV": 17.2, "outcome": "no damage: the crystal healed", "farthest_move_of_the_struck_atom_Å": 1.65, "most_kinetic_energy_of_another_atom_eV": 2.1, "fs": 57, "steps": 47, "drift_in_energy_as_percent_of_the_kick": 0.0}, {"kick_eV": 20.6, "outcome": "no damage: the crystal healed", "farthest_move_of_the_struck_atom_Å": 1.98, "most_kinetic_energy_of_another_atom_eV": 5.6, "fs": 93, "steps": 72, "drift_in_energy_as_percent_of_the_kick": -0.3}, {"kick_eV": 24.8, "outcome": "no damage: the crystal healed", "farthest_move_of_the_struck_atom_Å": 2.67, "most_kinetic_energy_of_another_atom_eV": 4.1, "fs": 159, "steps": 100, "drift_in_energy_as_percent_of_the_kick": -0.4}, {"kick_eV": 27.1, "outcome": "no damage: the crystal healed", "farthest_move_of_the_struck_atom_Å": 3.15, "most_kinetic_energy_of_another_atom_eV": 3.4, "fs": 163, "steps": 100, "drift_in_energy_as_percent_of_the_kick": -0.9}, {"kick_eV": 29.7, "outcome": "no damage: the crystal healed as it was relaxed", "farthest_move_of_the_struck_atom_Å": 3.35, "most_kinetic_energy_of_another_atom_eV": 3.9, "fs": 176, "steps": 90, "drift_in_energy_as_percent_of_the_kick": -0.3}, {"kick_eV": 32.6, "outcome": "no damage: the crystal healed", "farthest_move_of_the_struck_atom_Å": 3.44, "most_kinetic_energy_of_another_atom_eV": 4.7, "fs": 173, "steps": 106, "drift_in_energy_as_percent_of_the_kick": -0.8}, {"kick_eV": 35.7, "outcome": "no damage: the crystal healed", "farthest_move_of_the_struck_atom_Å": 3.51, "most_kinetic_energy_of_another_atom_eV": 5.8, "fs": 126, "steps": 92, "drift_in_energy_as_percent_of_the_kick": -0.4}, {"kick_eV": 42.8, "outcome": "no damage: the crystal healed", "farthest_move_of_the_struck_atom_Å": 3.61, "most_kinetic_energy_of_another_atom_eV": 8.2, "fs": 113, "steps": 97, "drift_in_energy_as_percent_of_the_kick": -0.5}, {"kick_eV": 51.4, "outcome": "no damage: the crystal healed", "farthest_move_of_the_struck_atom_Å": 3.73, "most_kinetic_energy_of_another_atom_eV": 11.4, "fs": 137, "steps": 112, "drift_in_energy_as_percent_of_the_kick": -0.2}, {"kick_eV": 61.6, "outcome": "no damage: the crystal healed", "farthest_move_of_the_struck_atom_Å": 3.75, "most_kinetic_energy_of_another_atom_eV": 15.4, "fs": 151, "steps": 136, "drift_in_energy_as_percent_of_the_kick": -0.2}, {"kick_eV": 74.0, "outcome": "no damage: the crystal healed, after 2 B atoms had changed places", "farthest_move_of_the_struck_atom_Å": 3.81, "most_kinetic_energy_of_another_atom_eV": 20.5, "fs": 97, "steps": 108, "drift_in_energy_as_percent_of_the_kick": -0.2}, {"kick_eV": 88.7, "outcome": "no damage: the crystal healed, after 2 B atoms had changed places", "farthest_move_of_the_struck_atom_Å": 3.89, "most_kinetic_energy_of_another_atom_eV": 26.4, "fs": 301, "steps": 210, "drift_in_energy_as_percent_of_the_kick": -0.8}, {"kick_eV": 106.0, "outcome": "no damage: the crystal healed, after 2 B and 2 N atoms had changed places", "farthest_move_of_the_struck_atom_Å": 3.99, "most_kinetic_energy_of_another_atom_eV": 32.9, "fs": 242, "steps": 208, "drift_in_energy_as_percent_of_the_kick": -0.7}, {"kick_eV": 117.0, "outcome": "damage (empty sites: 2 N; atoms between sites or sharing one: 4 N)", "farthest_move_of_the_struck_atom_Å": 5.39, "most_kinetic_energy_of_another_atom_eV": 36.7, "stored_energy_eV": 30.17, "fs": 290, "steps": 199, "drift_in_energy_as_percent_of_the_kick": -0.8}, {"kick_eV": 128.0, "outcome": "damage (empty sites: 1 B and 1 N; atoms between sites or sharing one: 1 B and 3 N; atoms on another element's site: 1 B)", "farthest_move_of_the_struck_atom_Å": 5.11, "most_kinetic_energy_of_another_atom_eV": 42.0, "stored_energy_eV": 36.53, "fs": 225, "steps": 172, "drift_in_energy_as_percent_of_the_kick": -0.6}], "course_of_the_weakest_damaging_kick_in_r²SCAN": {"kick_eV": 117.0, "columns": ["fs", "the struck atom's distance from its site, Å", "its kinetic energy, eV", "the cell's potential energy, eV"], "rows": [[1.98, 0.89, 106.86, 10.0], [2.99, 1.32, 99.86, 16.22], [4.59, 1.95, 68.05, 40.9], [6.85, 2.59, 51.79, 29.17], [10.2, 3.48, 46.5, 29.2], [15.04, 4.05, 0.77, 49.48], [23.14, 3.91, 0.26, 65.34], [33.89, 3.95, 0.4, 85.89], [51.09, 4.7, 3.85, 78.41], [77.07, 4.99, 1.91, 69.66], [114.93, 3.45, 0.98, 62.19], [171.02, 2.86, 0.56, 53.01], [257.2, 2.68, 0.6, 45.34]], "highest_potential_energy": {"eV": 85.89, "as_percent_of_the_kick": 73, "fs": 33.9, "the_struck_atom's_distance_from_its_site_Å": 3.95}, "most_kinetic_energy_of_another_atom": {"element": "N", "eV": 36.7, "fs": 10.6}, "closest_approaches_Å": {"B–B": 0.83, "B–N": 0.81, "N–N": 1.2}, "error_of_the_PAW_files_for_two_free_atoms_that_close_as_percent_of_the_kick": {"B–B": 0.7, "B–N": 0.4, "N–N": 0.1}}, "what_it_leaves_in_r²SCAN": {"kick_eV": 117.0, "the_struck_atom_ends": "on another site of its own element, 2.5 Å from its start", "empty_sites": [{"element": "N", "from_the_struck_atom's_site_Å": 3.93}, {"element": "N", "from_the_struck_atom's_site_Å": 4.69}], "atoms_out_of_place": 4, "those_atoms": [{"atom": "another N (number 39)", "moved_Å": 3.89, "nearest_site": "N", "from_that_site_Å": 0.66, "from_the_nearest_empty_site_or_its_periodic_image_Å": 3.89, "shares_that_site_with_number": 27, "neighbours_Å": [["N", 1.31], ["B", 1.39], ["B", 1.39]]}, {"atom": "another N (number 77)", "moved_Å": 2.95, "nearest_site": "N", "from_that_site_Å": 0.66, "from_the_nearest_empty_site_or_its_periodic_image_Å": 2.95, "shares_that_site_with_number": 117, "neighbours_Å": [["N", 1.31], ["B", 1.38], ["B", 1.39]]}, {"atom": "another N (number 27)", "moved_Å": 0.66, "nearest_site": "N", "from_that_site_Å": 0.66, "from_the_nearest_empty_site_or_its_periodic_image_Å": 4.61, "shares_that_site_with_number": 39, "neighbours_Å": [["N", 1.31], ["B", 1.39], ["B", 1.4]]}, {"atom": "another N (number 117)", "moved_Å": 0.65, "nearest_site": "N", "from_that_site_Å": 0.65, "from_the_nearest_empty_site_or_its_periodic_image_Å": 3.88, "shares_that_site_with_number": 77, "neighbours_Å": [["N", 1.31], ["B", 1.38], ["B", 1.38]]}], "atoms_that_took_a_like_atom's_site": 2, "stored_energy_eV": 30.17, "stored_as_percent_of_the_kick": 26}, "energies_by_method": {"about": "Single points in VASP, without spin, on the r²SCAN structures from the kick of 117.0 eV, each less the perfect cell's energy in the same method. They show how far the methods agree on the energies behind the threshold, and aren't thresholds themselves.", "potential_energy_of_its_highest_frame": {"r²SCAN": {"eV": 85.9}, "PBEsol": {"eV": 82.3, "percent_over_r²SCAN": -4.2}, "RPBE": {"eV": 83.82, "percent_over_r²SCAN": -2.4}, "HSE06": {"eV": 86.85, "percent_over_r²SCAN": 1.1}, "with_other_settings": {"r²SCAN on four k-points": {"eV": 85.9, "percent_over_r²SCAN": 0.0}, "r²SCAN at 900 eV, with the PAW files B_h_GW, N_h_GW": {"eV": 85.99, "percent_over_r²SCAN": 0.1}}, "the_methods_agree_on_its_sign": true}, "energy_stored_in_the_relaxed_damage": {"r²SCAN": {"eV": 30.17}, "PBEsol": {"eV": 28.96, "percent_over_r²SCAN": -4.0}, "RPBE": {"eV": 29.77, "percent_over_r²SCAN": -1.3}, "HSE06": {"eV": 30.1, "percent_over_r²SCAN": -0.2}, "with_other_settings": {"r²SCAN on four k-points": {"eV": 30.22, "percent_over_r²SCAN": 0.1}, "r²SCAN at 900 eV, with the PAW files B_h_GW, N_h_GW": {"eV": 30.26, "percent_over_r²SCAN": 0.3}}, "the_methods_agree_on_its_sign": true}, "spin": "In r²SCAN, a start from parallel moments on the atoms around the damage finds no lower state with spin."}, "projectiles_from_r²SCAN's_threshold_for_any_damage": {"about": "The least energy with which each could hand a free atom of this element 112.0 eV, in one head-on collision. These aren't a real ion's thresholds: it loses energy on its way in and pushes on several atoms at once, but in a compound can hand on more by way of another element's atom.", "ions_eV": {"H": 359.0, "He": 142.0, "B": 112.0, "F": 121.0, "Ar": 167.0, "As": 254.0, "Xe": 398.0}, "electron_keV": 397.0}, "structures": {"about": "Lengths are in Å, positions are Cartesian, and atoms are counted from 0.", "primitive_cell": {"symbols": ["B", "N"], "cell": [[0.0, 1.8044, 1.8044], [1.8044, 0.0, 1.8044], [1.8044, 1.8044, 0.0]], "positions": [[0.0, 0.0, 0.0], [0.9022, 0.9022, 0.9022]]}, "struck_atom_of_the_primitive_cell": 0, "supercell_in_primitive_vectors": [[5, -2, -3], [3, 3, -2], [4, -2, 2]], "struck_atom_of_the_supercell": {"number": 0, "starts_at": [0.0, 0.0, 0.0]}, "supercell_after_the_kick_of_117.0_eV": {"symbols": ["B", "N", "B", "N", "B", "N", "B", "N", "B", "N", "B", "N", "B", "N", "B", "N", "B", "N", "B", "N", "B", "N", "B", "N", "B", "N", "B", "N", "B", "N", "B", "N", "B", "N", "B", "N", "B", "N", "B", "N", "B", "N", "B", "N", "B", "N", "B", "N", "B", "N", "B", "N", "B", "N", "B", "N", "B", "N", "B", "N", "B", "N", "B", "N", "B", "N", "B", "N", "B", "N", "B", "N", "B", "N", "B", "N", "B", "N", "B", "N", "B", "N", "B", "N", "B", "N", "B", "N", "B", "N", "B", "N", "B", "N", "B", "N", "B", "N", "B", "N", "B", "N", "B", "N", "B", "N", "B", "N", "B", "N", "B", "N", "B", "N", "B", "N", "B", "N", "B", "N", "B", "N", "B", "N", "B", "N", "B", "N", "B", "N", "B", "N", "B", "N", "B", "N", "B", "N", "B", "N", "B", "N", "B", "N", "B", "N", "B", "N", "B", "N", "B", "N", "B", "N", "B", "N", "B", "N", "B", "N", "B", "N", "B", "N", "B", "N", "B", "N", "B", "N", "B", "N", "B", "N", "B", "N", "B", "N", "B", "N", "B", "N", "B", "N"], "cell": [[-9.0221, 3.6089, 5.4133], [1.8044, 1.8044, 10.8266], [0.0, 10.8266, 3.6089]], "positions": [[-1.77, 1.77, 0.04], [0.93, 0.9, 0.9], [0.03, 1.79, 1.79], [0.94, 2.7, 2.67], [0.04, 5.42, 1.77], [0.94, 6.31, 2.66], [-1.71, 1.7, 3.61], [-0.85, 2.71, 4.37], [0.04, 3.6, 3.54], [0.89, 4.51, 4.49], [-0.03, 1.83, 5.41], [0.86, 2.72, 6.33], [-3.7, 3.65, 3.52], [-2.7, 4.47, 4.22], [-1.78, 5.42, 3.48], [-0.83, 6.31, 4.37], [0.05, 7.21, 3.55], [0.92, 8.12, 4.49], [-1.81, 3.64, 5.17], [-0.97, 4.51, 6.31], [-0.04, 5.41, 5.39], [0.88, 6.31, 6.31], [-0.05, 3.62, 7.23], [0.89, 4.52, 8.15], [-5.38, 3.61, 5.41], [-4.44, 4.5, 6.32], [-3.62, 5.36, 5.19], [-2.67, 6.25, 5.66], [-1.77, 7.21, 5.19], [-0.93, 8.07, 6.3], [0.0, 9.0, 5.41], [0.91, 9.91, 6.31], [-3.61, 3.65, 7.45], [-2.67, 4.51, 8.41], [-1.8, 5.35, 7.46], [-0.83, 6.29, 8.26], [-0.02, 7.2, 7.22], [0.89, 8.12, 8.12], [-1.83, 3.53, 9.13], [-2.72, 6.27, 6.97], [0.13, 5.49, 9.01], [0.93, 6.31, 9.96], [1.83, 1.8, 10.84], [0.89, 4.5, 11.72], [-7.19, 5.4, 5.41], [-6.28, 6.3, 6.31], [-5.38, 7.18, 5.41], [-4.47, 8.06, 6.33], [-3.58, 8.96, 5.4], [-2.7, 9.88, 6.28], [-1.79, 10.79, 5.41], [-0.89, 11.71, 6.28], [-7.2, 3.6, 7.23], [-6.31, 4.5, 8.14], [-5.37, 5.41, 7.24], [-4.58, 6.32, 8.26], [-3.63, 7.22, 7.44], [-2.71, 8.18, 8.23], [-1.82, 8.99, 7.22], [-0.9, 9.92, 8.12], [0.01, 10.8, 7.23], [0.89, 11.73, 8.12], [-5.46, 3.6, 9.08], [-4.54, 4.51, 10.0], [-3.63, 5.42, 9.15], [-2.7, 6.34, 10.0], [-1.79, 7.24, 9.09], [-0.89, 8.13, 9.96], [0.0, 9.03, 9.03], [0.88, 9.94, 9.94], [-3.63, 3.59, 10.86], [-2.69, 4.5, 11.73], [-1.85, 5.46, 10.9], [-0.89, 6.29, 11.72], [0.02, 7.23, 10.83], [0.92, 8.12, 11.72], [-1.83, 3.58, 12.6], [-0.92, 4.53, 16.48], [0.06, 5.45, 12.55], [0.93, 6.3, 13.45], [-7.18, 7.21, 7.2], [-6.31, 8.11, 8.13], [-5.39, 9.0, 7.22], [-4.5, 9.93, 8.11], [-3.6, 10.78, 7.16], [-2.7, 11.67, 7.98], [-7.22, 5.41, 9.03], [-6.36, 6.32, 9.96], [-5.45, 7.21, 9.08], [-4.53, 8.14, 9.96], [-3.61, 9.06, 9.07], [-2.71, 9.97, 9.95], [-1.82, 10.85, 9.03], [-0.94, 11.78, 9.95], [-5.45, 5.42, 10.85], [-4.54, 6.33, 11.73], [-3.63, 7.25, 10.85], [-2.72, 8.15, 11.73], [-1.81, 9.05, 10.84], [-0.9, 9.94, 11.73], [-0.02, 10.85, 10.83], [0.9, 11.74, 11.74], [-3.65, 5.42, 12.61], [-2.74, 6.32, 13.46], [-1.82, 7.24, 12.61], [-0.9, 8.14, 13.46], [0.01, 9.04, 12.6], [0.92, 9.93, 13.5], [-7.2, 10.82, 7.2], [-6.31, 11.73, 8.1], [-5.46, 12.63, 7.15], [-4.57, 13.52, 7.96], [-7.21, 9.03, 9.01], [-6.31, 9.94, 9.92], [-5.4, 10.85, 9.01], [-4.48, 11.77, 9.9], [-3.64, 12.62, 8.79], [-2.68, 13.57, 10.57], [-7.26, 7.23, 10.83], [-6.35, 8.13, 11.73], [-5.43, 9.04, 10.83], [-4.52, 9.95, 11.73], [-3.6, 10.87, 10.84], [-2.71, 11.68, 11.84], [-1.79, 12.63, 11.05], [-0.84, 13.56, 11.89], [-7.25, 5.42, 12.64], [-6.33, 6.32, 13.54], [-5.45, 7.23, 12.62], [-4.55, 8.13, 13.5], [-3.63, 9.04, 12.62], [-2.72, 9.91, 13.54], [-1.81, 10.81, 12.67], [-0.89, 11.74, 13.55], [0.03, 12.64, 12.69], [0.92, 13.54, 13.57], [-5.42, 5.41, 14.43], [-4.51, 6.31, 15.32], [-3.66, 7.23, 14.38], [-2.77, 8.09, 15.23], [-1.82, 9.02, 14.39], [-0.89, 9.96, 15.23], [0.01, 10.84, 14.4], [0.92, 11.72, 15.33], [-7.2, 12.63, 9.01], [-6.29, 13.54, 9.92], [-7.22, 10.83, 10.82], [-6.31, 11.73, 11.73], [-5.39, 12.66, 10.83], [-4.58, 13.55, 11.85], [-7.23, 9.04, 12.62], [-6.32, 9.93, 13.53], [-5.42, 10.84, 12.63], [-4.53, 11.72, 13.57], [-3.64, 12.61, 12.69], [-2.71, 13.5, 13.61], [-7.21, 7.22, 14.45], [-6.3, 8.12, 15.34], [-5.42, 9.03, 14.43], [-4.5, 9.91, 15.34], [-3.61, 10.81, 14.45], [-2.7, 11.7, 15.35], [-1.81, 12.59, 14.46], [-0.89, 13.54, 15.35], [-7.22, 12.63, 12.64], [-6.35, 13.53, 13.57], [-7.2, 10.84, 14.43], [-6.32, 11.73, 15.34], [-5.43, 12.63, 14.45], [-4.52, 13.52, 15.35], [-7.18, 9.02, 16.24], [-6.28, 9.91, 17.13], [-5.39, 10.82, 16.23], [-4.49, 11.71, 17.13], [-3.61, 12.61, 16.22], [-2.7, 13.52, 17.11], [-7.25, 14.44, 14.45], [-6.35, 15.34, 15.35], [-7.22, 12.64, 16.24], [-6.31, 13.53, 17.13], [-5.44, 14.44, 16.23], [-4.55, 15.34, 17.1], [-7.21, 14.44, 18.03], [-6.31, 15.34, 18.94]]}}, "run_times": ["r²SCAN relaxation of the crystal's own cell in VASP (2 atoms): 31 s on 16 vCPUs (AMD EPYC).", "r²SCAN relaxation in VASP (184 atoms): 177 s on 32 vCPUs (Intel Xeon).", "a leg of a r²SCAN trajectory in VASP, 23 runs (184 atoms): 692 to 3,661 s each on 32 vCPUs (AMD EPYC, Intel Xeon).", "r²SCAN relaxation after a trajectory, in VASP, 3 runs (184 atoms): 374 to 592 s each on 32 vCPUs (AMD EPYC, Intel Xeon).", "single points in VASP (r²SCAN, PBEsol, RPBE), 3 runs (184 atoms): 91 to 515 s each on 32 vCPUs (AMD EPYC, Intel Xeon).", "single point in VASP (r²SCAN), 7 runs (184 atoms): 115 to 365 s each on 32 vCPUs (AMD EPYC, Intel Xeon).", "single points in VASP (r²SCAN, HSE06), 3 runs (184 atoms): 432 to 1,226 s each on 32 vCPUs (AMD EPYC, Intel Xeon).", "r²SCAN single point in VASP, with Bader's charges by critic2 (184 atoms): 85 s on 32 vCPUs (AMD EPYC)."]}